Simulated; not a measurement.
{"material": "amorphous Pb₄₂Ge₂₅Bi₂₁Nb₁₂ oxide", "family": "optical oxide films and glasses", "design": {"base": "Pb", "second": "Ge", "second_percent": 25, "third": "Bi", "third_percent": 21, "fourth": "Nb", "fourth_percent": 12}, "nominal_atomic_percent": {"Bi": 8.28, "Ge": 9.86, "Nb": 4.73, "O": 60.55, "Pb": 16.57}, "method": "One cell of this glass, which learned potentials quenched from the melt and DFT then relaxed. One cell's values scatter about the glass's. Springs kept the hot anions from pairing. So fast a quench leaves more disorder than a real glass has, and the composition may really crystallise or unmix. VASP then calculated the cells in r²SCAN+rVV10 at one k-point, without spin. A learned potential proposes how the ions follow a strain or a field, and directions in which it slides are pinned. That can leave one cell's modulus a fifth too high. The moduli are Voigt's averages, an upper bound. Neighbours are counted within 1.32 times the cation's usual distance to its three nearest anions, and their means are over the cations. The mean bond length averages each kind of bond's median. The formation energy is from the elements' crystals and molecules, with no correction. The electrons' responses are plain r²SCAN's. The spectrum is of independent electrons on a finer mesh, with the empty bands raised by HSE06's shift. Tauc's line is fitted where α is 30,000 to 200,000 per cm, and no gap is given where it ends well below the cells' lowest transitions. The index is at 633 nm, from ε∞ in a finite field, with that spectrum's dispersion.", "check_against_measurements": {"summary": "Against measurements on dense films and bulk glasses of oxides and oxynitrides, this method's mean error, and its root-mean-square error in a change, were: density 1% low and 5% (45 cases); Young's modulus 18% low and 21% (29 cases); index 1% high and 3% (34 cases); dielectric constant κ 3% low and 37% (76 cases); Tauc gap 13% low and 23% (31 cases, and 1 with no value). Over amorphous materials of all sorts, they were 1% high and 2% for 50 bond lengths, and 1% high and 13% for 53 coordination numbers. No formation energy or thermal conductivity was compared.", "properties": {"density": {"bar": "met", "least_change_taken_as_resolved": "12%"}, "Young's modulus": {"bar": "missed, with an error in a change of 21% (23% among films), against a bar of 11% and 64% for predicting no change", "least_change_taken_as_resolved": "26%"}, "refractive index": {"bar": "missed, with an error in a change of 4.1% among films, against a bar of 3.5% and 19% for predicting no change", "least_change_taken_as_resolved": "7%"}, "dielectric constant κ": {"bar": "missed, with an error in a change of 37% (45% among films), against a bar of 15% and 90% for predicting no change", "least_change_taken_as_resolved": "57%"}, "Tauc gap": {"bar": "missed, with an error in a change of 23%, against a bar of 9% and 39% for predicting no change", "least_change_taken_as_resolved": "26%"}, "mean bond length": {"bar": "missed, with an error in a change of 2.7% among films, against a bar of 2% and 22% for predicting no change", "least_change_taken_as_resolved": "4%"}, "mean coordination number": {"bar": "missed, with an error in a change of 13% (15% among films), against a bar of 10% and 69% for predicting no change", "least_change_taken_as_resolved": "17%"}}}, "atoms_in_the_cell": {"Bi": 9, "Ge": 10, "Nb": 5, "O": 63, "Pb": 17}, "density_g_per_cm3": 7.131, "youngs_modulus_gpa": 43.307, "mean_coordination": 5.049, "mean_bond_length_angstrom": 2.232, "formation_energy_ev_per_atom": -1.718, "bulk_modulus_gpa": 35.962, "shear_modulus_gpa": 16.666, "hse06_gap_between_levels_at_gamma_ev": 3.598, "failures": ["It gave no response to a field. The electrons didn't reach self-consistency."], "structure_from_the_learned_potential": {"cubic_cell_side_angstrom": 12.233, "positions_angstrom": {"Bi": [[4.121, 7.003, 1.269], [4.076, 2.576, 11.181], [1.484, 0.911, 9.223], [6.478, 8.306, 4.245], [7.537, 1.49, 11.917], [10.936, 3.876, 7.588], [6.672, 9.273, 10.372], [4.229, 9.424, 7.103], [0.761, 8.147, 0.303]], "Ge": [[2.748, 4.077, 1.579], [4.598, 1.831, 2.13], [1.354, 9.007, 9.32], [9.191, 5.696, 4.552], [1.406, 2.568, 5.849], [4.794, 12.08, 9.354], [8.809, 4.692, 11.302], [11.625, 10.522, 1.844], [9.422, 0.628, 2.179], [3.016, 0.284, 4.517]], "Nb": [[11.025, 2.144, 10.752], [7.092, 10.264, 1.268], [1.623, 6.599, 7.433], [7.625, 3.706, 6.165], [9.483, 9.961, 7.077]], "O": [[0.51, 10.494, 9.303], [0.195, 5.708, 6.716], [3.787, 11.05, 8.376], [7.435, 3.607, 11.417], [5.416, 1.511, 0.574], [2.177, 1.989, 7.306], [3.503, 0.568, 2.806], [3.624, 0.48, 10.536], [2.81, 8.605, 1.513], [11.068, 9.949, 6.113], [1.497, 1.213, 4.674], [9.259, 2.749, 6.984], [2.101, 2.723, 10.245], [2.45, 8.604, 7.937], [5.582, 9.487, 12.195], [8.811, 2.097, 1.329], [12.232, 11.082, 3.38], [0.405, 7.596, 8.744], [1.214, 3.55, 2.249], [2.24, 3.959, 5.265], [10.688, 6.45, 4.099], [9.457, 5.057, 0.663], [5.399, 1.275, 8.554], [10.403, 11.628, 1.234], [5.513, 10.484, 2.292], [0.496, 10.287, 0.463], [10.923, 1.545, 2.81], [10.05, 3.897, 10.271], [5.494, 8.574, 8.472], [6.979, 1.864, 6.158], [6.475, 4.303, 4.78], [9.635, 9.361, 8.848], [2.462, 5.444, 8.58], [8.52, 6.347, 10.735], [8.977, 4.048, 3.951], [6.252, 11.327, 10.005], [8.779, 11.661, 7.016], [7.822, 11.997, 1.363], [8.884, 5.401, 6.262], [5.183, 7.08, 3.104], [8.93, 0.16, 3.804], [2.688, 10.845, 4.853], [2.042, 8.57, 10.862], [7.954, 9.154, 2.437], [8.054, 6.888, 3.875], [6.094, 1.8, 3.139], [3.016, 2.263, 0.774], [11.087, 8.132, 11.256], [11.815, 2.35, 8.938], [0.03, 0.656, 10.896], [11.201, 8.817, 2.02], [9.543, 1.071, 10.778], [8.177, 9.673, 11.938], [11.639, 2.826, 0.142], [5.723, 7.152, 5.896], [3.031, 4.736, 12.138], [8.296, 8.784, 6.267], [2.496, 6.924, 5.804], [11.906, 2.852, 5.96], [2.765, 5.767, 2.34], [6.721, 4.326, 7.573], [4.263, 3.581, 2.472], [4.338, 0.82, 5.491]], "Pb": [[3.708, 10.631, 0.896], [7.084, 6.942, 7.614], [7.936, 1.16, 8.212], [0.819, 1.397, 1.467], [10.939, 10.758, 10.773], [9.897, 8.619, 3.932], [10.782, 3.878, 2.13], [0.989, 5.564, 4.276], [6.62, 0.18, 4.575], [0.939, 9.563, 4.759], [9.297, 7.533, 0.471], [4.43, 5.524, 4.793], [10.364, 7.201, 9.325], [7.059, 3.875, 2.596], [10.928, 0.608, 4.916], [1.396, 4.786, 10.541], [4.502, 2.563, 6.917]]}}, "structure_relaxed_by_dft": {"cubic_cell_side_angstrom": 12.097, "positions_angstrom": {"Bi": [[4.169, 6.978, 1.118], [4.023, 2.55, 11.006], [1.438, 0.823, 9.113], [6.432, 8.24, 4.206], [7.411, 1.418, 11.764], [10.774, 3.888, 7.46], [6.655, 9.096, 10.203], [4.231, 9.26, 6.964], [0.841, 8.04, 0.317]], "Ge": [[2.725, 4.067, 1.528], [4.529, 1.78, 2.082], [1.346, 8.963, 9.201], [9.148, 5.624, 4.555], [1.388, 2.59, 5.734], [4.727, 11.934, 9.255], [8.569, 4.645, 11.189], [11.593, 10.398, 1.879], [9.296, 0.613, 2.181], [2.961, 0.294, 4.497]], "Nb": [[10.877, 2.115, 10.623], [7.017, 10.115, 1.245], [1.633, 6.552, 7.342], [7.566, 3.59, 5.977], [9.35, 9.861, 7.05]], "O": [[0.452, 10.429, 9.18], [0.183, 5.672, 6.635], [3.773, 10.956, 8.182], [7.169, 3.586, 11.335], [5.306, 1.371, 0.521], [2.105, 1.996, 7.211], [3.438, 0.501, 2.765], [3.495, 0.422, 10.416], [2.814, 8.555, 1.482], [10.945, 9.878, 6.111], [1.433, 1.216, 4.579], [9.22, 2.611, 6.763], [2.058, 2.681, 10.082], [2.351, 8.594, 7.737], [5.559, 9.236, 12.067], [8.699, 2.09, 1.304], [0.117, 10.982, 3.392], [0.422, 7.501, 8.695], [1.194, 3.566, 2.256], [2.288, 3.954, 5.174], [10.642, 6.353, 4.058], [9.236, 4.977, 0.689], [5.315, 1.348, 8.584], [10.304, 11.448, 1.287], [5.445, 10.354, 2.262], [0.555, 10.193, 0.456], [10.782, 1.537, 2.824], [9.784, 3.81, 10.155], [5.319, 8.363, 8.476], [6.875, 1.803, 6.1], [6.351, 4.201, 4.678], [9.447, 9.184, 8.8], [2.503, 5.39, 8.464], [8.308, 6.323, 10.648], [8.841, 3.947, 4.048], [6.174, 11.188, 9.95], [8.656, 11.564, 7.049], [7.742, 11.862, 1.315], [8.884, 5.333, 6.279], [5.281, 6.982, 2.917], [8.775, 0.164, 3.811], [2.709, 10.731, 4.957], [2.11, 8.56, 10.722], [7.911, 9.071, 2.451], [8.023, 6.809, 3.864], [6.05, 1.736, 3.054], [2.964, 2.248, 0.773], [10.989, 8.028, 11.17], [11.64, 2.304, 8.827], [0.04, 0.65, 10.841], [11.225, 8.668, 2.045], [9.44, 0.963, 10.687], [8.154, 9.527, 11.817], [11.522, 2.857, 0.125], [5.653, 7.044, 5.837], [3.009, 4.692, 11.926], [8.192, 8.74, 6.135], [2.513, 6.91, 5.723], [11.759, 2.951, 5.771], [2.772, 5.771, 2.238], [6.727, 4.267, 7.439], [4.259, 3.558, 2.405], [4.271, 0.973, 5.404]], "Pb": [[3.658, 10.572, 0.792], [7.0, 6.707, 7.561], [7.853, 1.239, 8.193], [0.81, 1.365, 1.468], [10.752, 10.639, 10.744], [9.838, 8.549, 3.938], [10.67, 3.826, 2.097], [0.995, 5.554, 4.165], [6.468, 0.126, 4.534], [0.967, 9.428, 4.806], [9.226, 7.46, 0.544], [4.362, 5.462, 4.61], [10.258, 7.064, 9.266], [6.989, 3.839, 2.467], [10.723, 0.693, 4.991], [1.339, 4.74, 10.363], [4.402, 2.659, 6.914]]}}, "run_times": ["melt and quench on the learned potential PET-MAD-S 1.6 (with VASP's single points, to correct its pressure), 6 runs (96 to 104 atoms): 4,511 to 7,278 s each on 4 vCPUs (Intel Xeon).", "r²SCAN+rVV10 relaxation in VASP, 6 runs (96 to 104 atoms): 1,008 to 5,805 s each on 16 vCPUs (AMD EPYC, Intel Xeon).", "r²SCAN response to a field in VASP, with no result, 2 runs: 10,348 to 12,627 s each on 16 vCPUs (AMD EPYC).", "r²SCAN+rVV10 elastic constants in VASP, 6 runs (96 to 104 atoms): 1,622 to 3,534 s each on 16 vCPUs (AMD EPYC, Intel Xeon).", "HSE06 levels in VASP, 4 runs (96 to 104 atoms): 281 to 514 s each on 16 vCPUs (AMD EPYC, Intel Xeon).", "r²SCAN optical spectrum in VASP, 4 runs (96 to 104 atoms): 987 to 1,799 s each on 16 vCPUs (AMD EPYC).", "r²SCAN response to a field in VASP, 2 runs (99 to 104 atoms): 7,130 to 10,035 s each on 16 vCPUs (AMD EPYC).", "a step, with no result, 2 runs: 4,957 to 18,233 s each on 16 vCPUs (AMD EPYC, Intel Xeon).", "r²SCAN+rVV10 force constants in VASP (104 atoms): 1,416 s on 16 vCPUs (Intel Xeon)."]}